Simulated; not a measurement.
{"formula": "Sc6WO12", "space_group": "R-3", "property": "point defect", "of": {"defect": "W on Sc's site"}, "method": {"name": "r²SCAN supercell at one k-point, searched from several starting structures in PBEsol, relaxed in VASP, given its energies by single points in our DFT code, corrected for its size, and set against HSE06's band edges", "program": "VASP 6.6.1 for the supercells' structures, with our DFT code for their energies, our DFT code for the band edges and the permittivity, our DFT code for the search for higher spins, and pydefect 0.10.1 for the correction", "known_error": "This sort of defect wasn't checked systematically, but donors' levels deeper than 0.1 eV were 0.4 eV from measured ones on average, and anion vacancies' 0.6 eV; formation energies were 0.5 eV off for Schottky and Frenkel pairs, nearly all in halides, and a like calculation of neutral oxygen vacancies was 0.8 eV off. All those tests but the oxygen vacancies' had VASP's energies for the supercells, and not our DFT code's. For those energies the cells weren't relaxed again in our DFT code, which would usually change the energies only slightly. A capture's relaxation and emission peak are more sensitive to that."}, "notes": ["Charges from +3 to −3 were calculated, in a supercell of 114 atoms whose images lie 11.1 Å apart. There, at one mean-value k-point, away from Γ, VASP relaxed 28 defect structures with PBEsol, and then, with r²SCAN, the best at each charge that the defect held. A relaxation stops, often at its first step in the second functional, once it is predicted to gain under 4 meV more in the first or 8 meV in the second, and that gain is counted. One that runs out of steps may have up to 50 meV left. The size correction (after Kumagai and Oba) uses a static permittivity of 23 to 34 by axis.", "The remaining notes are on the crystal's structure and ground state.", "In a wide-gap oxide of Ti, V, Nb, Ta, Mo or W, the gap in r²SCAN is typically 0 to 15% below the measured edge of absorption, by our tests."], "caution": "Some of these results are doubtful; see the notes after them.", "values": {"host_band_gap_eV": 4.66, "stable_charges": null, "transition_levels": [{"charges": "+3/+2", "above_valence_band_eV": 3.48, "below_conduction_band_eV": 1.18}, {"charges": "+2/+1", "above_valence_band_eV": 3.62, "below_conduction_band_eV": 1.04}, {"charges": "+1/0", "above_valence_band_eV": 4.19, "below_conduction_band_eV": 0.47}, {"charges": "0/-1", "above_valence_band_eV": null, "below_conduction_band_eV": null}, {"charges": "-1/-2", "above_valence_band_eV": null, "below_conduction_band_eV": null}, {"charges": "-2/-3", "above_valence_band_eV": 4.57, "below_conduction_band_eV": 0.09}], "formation_energy_with_fermi_level_at_valence_band_top_eV": {"+3": -9.4, "+2": -5.92, "+1": -2.3, "0": 1.89, "-1": null, "-2": 10.38, "-3": 14.95}, "formation_energy_with_fermi_level_in_mid_gap_eV": -2.41, "growth_for_these_energies": {"favours_the_defect": "most", "chemical_potentials_from_elements_at_0_K_eV": {"W": 0.0, "Sc": -4.95}, "in_equilibrium_with": ["elemental W", "solid Sc₂WO₆ (structure by analogy)"]}, "opposite_growth": {"chemical_potentials_from_elements_at_0_K_eV": {"W": -6.48, "Sc": -7.99}, "in_equilibrium_with": ["O₂ gas at 1000 K and 1 bar", "solid Sc₂O₃ from the Materials Project"], "adds_to_formation_energy_eV": 3.43}, "unpaired_electrons": {"+3": 0, "+2": 1, "+1": 2, "0": 1, "-1": 0, "-2": 1, "-3": 2}, "capture_of_a_carrier": {"charge_before": 2, "captures": "hole", "zero_phonon_line_eV": 3.48, "relaxation_energy_eV": 0.91, "mean_phonon_energy_meV": 78, "huang_rhys_factor": 11.7, "classical_barrier_to_nonradiative_capture_eV": 1.81, "emission_peak_if_radiative_eV": 2.57, "emission_width_at_300_K_eV": 0.66}}, "structure": {"cell": {"a": 9.242, "c": 8.728}, "sites": [["Sc", "18f", 0.0331, 0.2498, 0.639], ["W", "3a", 0, 0, 0], ["O", "18f", 0.0243, 0.1848, 0.8796], ["O", "18f", 0.0242, 0.2169, 0.3945]], "relaxed_in": "r²SCAN", "starting_structure": "a calculated one from the Materials Cloud three-dimensional crystals database, as copied in the data set Massive Atomic Diversity"}, "ground_state": {"method": "r²SCAN", "program": "our DFT code", "energy_above_hull_meV_per_atom": 0, "magnetic_order": "none"}, "notes_on_the_results": {"notes": ["Aligned by the mean electrostatic potential, HSE06's valence-band top lies 0.67 eV below r²SCAN's, and its conduction-band bottom 0.47 eV above r²SCAN's, whose gap is 3.52 eV with the supercell's settings. These values leave out spin–orbit coupling, which narrows the ground state's gap by 0.07 eV. Unless it is said below, a deep level stays put while those edges move, so its depth changes by that edge's shift.", "The formation energies and levels are from single points in our DFT code with r²SCAN, at the same k-point, on the structures that VASP relaxed: the perfect cell's and the defect's at charges of +3, +2, +1, 0, −1, −2 and −3. The elements' energies are our DFT code's too, as the chemical potentials are. The structures, the spins, the orbitals that decide which states count and the relaxation that follows a capture are VASP's. So are r²SCAN's own gap and band edges above, and the energy by which the perfect crystal traps a carrier, which therefore compares only roughly with the energies here.", "At a charge of +3, it has 6 O at 1.88 to 2.01 Å, where Sc had 6 O at 2.04 to 2.21 Å. At a charge of +2, with one unpaired electron and 76% of the atoms' spin on one W, it has 6 O at 1.89 to 2.02 Å, where Sc had 6 O at 2.04 to 2.21 Å. At a charge of +1, with two unpaired electrons and 73% of the atoms' spin on one W, it has 6 O at 1.99 to 2.12 Å, where Sc had 6 O at 2.04 to 2.21 Å. At a charge of 0, with one unpaired electron and 68% of the atoms' spin on one W, it has 7 O at 2.01 to 2.24 Å, where Sc had 6 O at 2.04 to 2.21 Å. At a charge of −2, with one unpaired electron and 83% of the atoms' spin on one W, it has 6 O at 2.03 to 2.12 Å, where Sc had 6 O at 2.04 to 2.21 Å (of which 1 O is now 2.99 Å away), and lies 0.7 Å off the site.", "Where a closed shell's last filled and first empty orbitals lay close in energy and were at least partly localised, our DFT code relaxed it in r²SCAN both without spin and as a triplet. For the charge of −1, where they lay 0.74 eV apart, the triplet lies 0.36 eV higher than the closed shell. For the charge of −3, where they lay 0.18 eV apart, the triplet was then relaxed in VASP too, and there it lies 0.31 eV lower than the closed shell, and so takes its place. The same test on that triplet gave a quintet, which lies 0.28 eV higher than the triplet. No state with opposed spins and no net moment was sought.", "At a charge of +2 the defect can capture a hole from the valence-band top, which frees 3.48 eV. The atoms then move, by 1.7 amu^½ Å in mass-weighted distance, and give 0.91 eV to phonons, so the emission peaks at 2.57 eV. Of that relaxation, 0.36 eV is the correction for the cell's size, mostly for the ions' polarisation beyond it. The motion and its forces are only those within the cell. By the forces that set off that motion, the phonons' mean energy is 78 meV, and so the Huang–Rhys factor is 12. That makes the band 0.63 eV wide at half its height in the cold, and 0.66 eV at 300 K. The two states' parabolas cross 1.8 eV up, which is the classical barrier to capture without light. Any error in HSE06's gap passes into these energies. Stiff modes rule the phonons' mean energy, so the Huang–Rhys factor is a lower bound. The hole is taken from its band's edge, though by this method it first traps itself in this crystal, by 0.60 eV, which would lower the zero-phonon line by as much. In our tests in GaN, this method's emission peaks were 0.15 to 0.9 eV too low.", "Where W has a partly filled d or f shell, its levels are less sure, since r²SCAN misplaces such a shell. That near the conduction-band bottom, and at so high a charge, (−2/−3) may not lie in the gap at all, given the error of the correction for the cell's size.", "The closed shell at a charge of −1 came out unstable beside a stable open one, from whose structure it wasn't started. So a lower form or spin of it may have been missed, and its energy and levels aren't settled.", "These numbers aren't settled, and are only for information. The charges that came out stable are +3, +2, +1, 0, −2 and −3. With the Fermi level at the valence-band top, the formation energy came out at 6.25 eV at a charge of −1. Counted from the valence-band top, the runs put the level (0/−2) at 4.24 eV.", "O₂ is taken as no richer than at 1000 K and 1 bar, and all else is at 0 K. With the Fermi level less than 3.13 eV above the valence-band top its energy is below zero, so it would form until it had pushed the Fermi level back.", "The level (−2/−3) lies inside r²SCAN's own conduction band, and would leave the gap if it moved with that edge to HSE06's. By this method, the last electron at a charge of −3 is bound hardly more deeply, if at all, than one that traps itself in the perfect crystal, which gains 0.81 eV with its self-interaction avoided. So it may belong or pass to the host, and that charge may not be stable. The charge +2 is stable by only 0.07 eV, which is within this method's error, so it may not be stable at all. Its structure at a charge of −1 and −3 isn't described here, and may differ by bonds that are broken or made. Each charge's spin was chosen in PBEsol, unless a triplet was run as above, and at a k-point that splits degenerate levels, so a higher one may be the true one. Only the nearest neighbours are listed, so longer bonds may be left out. In such a compound of W, HSE06's gap may be too wide as well as too narrow, and the levels' depths err with it. The edges' error also passes into the formation energies of charged states, and of those with a shallow or localised carrier."]}, "run_times": {"this_property": ["Our DFT code, HSE06 single point with band energies (19 atoms, 3×3×3 k-mesh, bands at 6 k-points): 71 s on 16 vCPUs (AMD EPYC).", "Our DFT code, r²SCAN single point with band energies (19 atoms, 100 k-points, bands at 4 k-points): 12 s on 4 vCPUs (AMD EPYC).", "Our DFT code, r²SCAN DFPT Γ-point phonons, permittivity and Born charges with their ground state (19 atoms, 54 k-points, further k-points of its own for the field's response): 31 s on 16 vCPUs (AMD EPYC).", "pydefect, finite-size charge corrections, 36 runs: 2 to 5 s each on 4 vCPUs, summing to 1.9 min.", "Our DFT code, r²SCAN relaxation of a supercell's atoms, to compare its spins, 6 runs (114 atoms, 1 k-point): from 1.7 min (3 steps) to 16 min (spin-polarised, 4 steps) on 4 vCPUs (Intel Xeon), summing to 53 min.", "Our DFT code, r²SCAN single point, 8 runs (114 atoms, 1 k-point): from 23 s to 6.9 min (spin-polarised) on 4 vCPUs (Intel Xeon), summing to 25 min.", "Its runs, timed or not, include those on the perfect crystal, and any on an element, but not those behind its hull of competing phases."]}}